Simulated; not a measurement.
{"formula": "TlCoFe2Br8", "space_group": "P1", "property": "effective masses", "method": {"name": "r²SCAN+U+rVV10 without spin–orbit coupling or phonons, as the bare bands' conductivity masses, averaged over each edge's carriers at 300 K", "program": "The DFT code and BoltzTraP2 26.3.1"}, "notes": ["A carrier's mass is the harmonic mean over directions.", "The distance to the next band is the least at one k-point, among the states within 0.1 eV of the edge.", "A density-of-states mass is that of one band with both spins which would hold as many carriers.", "The moments are held in their order, which a real crystal may have lost at 300 K. Another order, even of nearly the same energy, can halve or double a heavy mass.", "Values are capped at 50 mₑ. A heavier mass is only rough, and the interpolation's noise can make it far too light.", "These masses can depend strongly on the U, and with the same U two codes differed by a quarter in one of our tests. Real carriers in such a crystal may hop as small polarons, which are left out.", "Coordinates of k are in the reciprocal axes of the conventional cell.", "The remaining notes are on the crystal's structure and ground state.", "In our tests on five chlorides and bromides, the gap in r²SCAN with a U was up to 1.5 eV too narrow.", "r²SCAN+U+rVV10 can choose the wrong magnetic order, or give one to a crystal that really has none.", "With a U, an order of the d orbitals can distort a crystal far more than it really does."], "caution": "Some of these results are doubtful; see the notes after them.", "structure": {"cell": {"a": 6.427, "b": 6.468, "c": 9.356, "alpha": 83.37, "beta": 84.04, "gamma": 70.02}, "sites": [["Tl", "1a", 0, 0, 0], ["Co", "1a", 0.0162, 0.9589, 0.4781], ["Fe", "1a", 0.3786, 0.3281, 0.2683], ["Fe", "1a", 0.6195, 0.5623, 0.6956], ["Br", "1a", 0.2251, 0.6844, 0.6947], ["Br", "1a", 0.2454, 0.1946, 0.5021], ["Br", "1a", 0.2703, 0.7393, 0.2788], ["Br", "1a", 0.3468, 0.2488, 0.029], ["Br", "1a", 0.7149, 0.6278, 0.9144], ["Br", "1a", 0.7319, 0.1719, 0.6873], ["Br", "1a", 0.7648, 0.7153, 0.4832], ["Br", "1a", 0.7915, 0.2377, 0.2842]], "relaxed_in": "r²SCAN+U+rVV10 (U = 2.3 eV on Co and 2.5 eV on Fe)", "starting_structure": "a calculated one from the Alexandria database"}, "values": {"electron_mass_mₑ": 7.5, "electron_masses_by_direction_mₑ": {"at 5° from [1−10]": 3.3, "at 6° from [110]": 11, "normal to the ab plane": "over 50"}, "electron_density_of_states_mass_mₑ": 8.8, "effective_density_of_conduction_states_at_300_K_per_cm3": 6.5e+20, "conduction_bottom_at": "zone-boundary point k = (0, 0.5, 0.5)", "distance_to_the_next_conduction_band_of_its_spin_eV": 0.06, "distance_to_the_conduction_bottom_of_the_other_spin_eV": 0.99, "hole_mass_mₑ": 8.3, "hole_masses_by_direction_mₑ": {"at 5° from [1−10]": 3.6, "at 4° from [111]": 20, "at 5° from [11−1]": 32}, "hole_density_of_states_mass_mₑ": 5.0, "effective_density_of_valence_states_at_300_K_per_cm3": 2.8e+20, "valence_top_at": "zone-boundary point k = (0, 0.5, 0.5)", "distance_to_the_next_valence_band_of_its_spin_eV": 0.64, "distance_to_the_valence_top_of_the_other_spin_eV": 0.39}, "ground_state": {"method": "r²SCAN+U+rVV10", "program": "dft", "energy_above_hull_meV_per_atom": 80, "magnetic_order": "ferrimagnetic", "kind_of_order_is_decided_in_this_method": false}, "notes_on_the_results": {"notes": ["Electrons, whose edge lies at the zone-boundary point k = (0, 0.5, 0.5): 3.32 mₑ at 5° from [1−10], 11.0 at 6° from [110] and 140 normal to the ab plane, with a harmonic mean of 7.53. Their density-of-states mass, that of one band with both spins which would hold as many carriers as all their valleys do, is 8.76 mₑ. At the edge's own wavevector, the next band of its spin lies 0.14 eV higher. Among the states within 0.1 eV of the edge, that vertical distance falls to about 0.06 eV. The other spin's edge lies about 0.99 eV higher.", "The remaining notes are on the crystal's structure and ground state.", "The crystal's relaxation began in space group C2/m with 12 atoms in the primitive cell, and didn't keep that symmetry.", "The magnetic order is undecided, since the lowest states are too close to rank with confidence."], "on_the_method": {"known_error": "We have no test on magnets or on bands as narrow as its electrons' and holes', whose masses depend strongly on the functional and the U, and whose real carriers often hop as small polarons."}}, "run_times": {"this_property": ["r²SCAN+U+rVV10 single point with band energies, 5 runs (12 atoms, 120 k-points, spin-polarised): from 35 s (bands at 291 k-points) to 2.6 min (bands at 320 k-points) on 16 vCPUs, summing to 6.3 min.", "BoltzTraP2, band interpolation and Boltzmann transport (12 atoms, 8 bands, 340 irreducible k-points): 4 s on 4 vCPUs (AMD EPYC).", "Together these used 1.7 vCPU-hours."]}}